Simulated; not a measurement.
{"formula": "Li2PbSiSe2S2", "space_group": "C2", "property": "band gap", "method": {"name": "HSE06, without phonons or spin–orbit coupling, but for the values that name the coupling", "program": "dft", "known_error": "In our tests on 56 compounds of Tl, Pb or Bi, HSE06 without spin–orbit coupling missed the measured gap by 0.5 eV on average, and was usually too wide."}, "notes": ["HSE06's band edges were sought on its k-mesh, at points where the ground state's bands lie at or near their edges, and where its own levels pointed to a narrower gap. So a place that symmetry doesn't fix is usually taken from those bands, and is only rough.", "The change that spin–orbit coupling makes to the gap is from HSE06 made self-consistent with it.", "In our tests on 16 gaps under 4 eV, HSE06 with the coupling was 0.2 eV narrower than measured on average, and it can be 1 eV narrower in an ionic crystal.", "Coordinates of k are in the reciprocal axes of the conventional cell."], "structure": {"cell": {"a": 10.319, "b": 6.629, "c": 6.603, "beta": 128.38}, "sites": [["Li", "4c", 0.2506, 0, 0.2668], ["Pb", "2a", 0, 0.474, 0], ["Si", "2b", 0, 0.0209, 0.5], ["Se", "4c", 0.16, 0.8164, 0.8514], ["S", "4c", 0.1504, 0.2028, 0.4545]], "relaxed_in": "r²SCAN", "starting_structure": "a calculated one from the Open Quantum Materials Database"}, "values": {"band_gap_eV": 2.58, "gap_type": "indirect", "valence_top_at": "zone-boundary point k = (1, 0, −0.5)", "conduction_bottom_at": "near k = (0.56, 0, −0.71)", "least_direct_gap_eV": 2.72, "least_direct_gap_at": "near k = (0.54, 0, −0.7)", "band_gap_with_spin_orbit_eV": 1.76, "least_direct_gap_with_spin_orbit_eV": 1.93}, "ground_state": {"method": "r²SCAN", "program": "dft", "energy_above_hull_meV_per_atom": 21, "band_gap_eV": 2.26, "band_gap_with_spin_orbit_eV": 1.45, "magnetic_order": "none"}, "run_times": {"this_property": ["HSE06 single point with band energies, 2 runs (8 atoms): 20 s (3×3×3 k-mesh, bands at 5 k-points) and 27 s (60 k-points, bands at 8 k-points) on 16 vCPUs.", "HSE06+SOC single point with band energies (8 atoms, 3×3×3 k-mesh, bands at 5 k-points): 91 s on 16 vCPUs (Intel Xeon).", "Together these used 37 vCPU-minutes."]}}